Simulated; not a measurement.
{"formula": "Mo5As4", "space_group": "I4/m", "property": "phonon spectrum", "method": {"name": "harmonic phonons by finite displacements in r²SCAN", "program": "The DFT code for the forces and phonopy 4.13 for the interpolation, with our own scripts for the force constants and sums", "known_error": "In our tests on crystals that r²SCAN makes metals without moments, the entropy at 298 K was typically 2% from the measured one and at worst 13% too low (13 crystals), the highest optical frequency at Γ, without any longitudinal shift, typically 4% and at worst 14% (14), and the zone's boundary wasn't tested."}, "notes": ["The force constants are from frozen waves at 8 distinct wavevectors, on a superlattice that is at least 16 Å across.", "The electrons are smeared by 0.15 eV, which weakens any anomaly that comes from the Fermi surface.", "The sums over the modes are given whether or not the crystal survives to each temperature, and leave out anharmonicity, thermal expansion and the electrons' part.", "The k-points can move a metal's low modes far: in our tests a denser mesh raised one by half in one metal, and made a large imaginary one real in another.", "An instability that the Fermi surface causes between the calculated wavevectors could be missed, as could a weak one to a uniform strain.", "The Debye temperature is that of a Debye spectrum with the same mean frequency, and can lie far from the usual one, which rests on the sound waves.", "The dispersion's lines are in the reciprocal axes of the conventional cell, and run from Γ up to the wave that doubles the primitive cell. A point with * is interpolated, which is least sure for the lowest branches, and can make a real mode imaginary.", "Wavevectors q are in the reciprocal axes of the conventional cell. After ≡ comes the shortest equivalent one."], "caution": "The crystal's structure or ground state is in some doubt; see the notes after the results.", "structure": {"cell": {"a": 9.619, "c": 3.296}, "sites": [["Mo", "2a", 0, 0, 0], ["Mo", "8h", 0.2989, 0.38, 0], ["As", "8h", 0.0579, 0.2847, 0]], "relaxed_in": "r²SCAN", "starting_structure": "a calculated one from the Materials Project"}, "values": {"has_imaginary_modes": false, "highest_frequency_cm-1": 323, "optical_frequencies_at_gamma_cm-1": [119, 135, 135, 139, 150, 157, 162, 162, 195, 198, 204, 207, 207, 225, 225, 228, 231, 240, 250, 250, 293, 301, 301, 323], "frequencies_at_zone_boundary_cm-1": {"q = (1/2, 1/2, 0)": [54, 64, 90, 112, 113, 146, 148, 149, 150, 156, 157, 171, 181, 204, 207, 212, 221, 227, 227, 229, 236, 257, 257, 286, 301, 308, 319], "q = (0, 0, 1) ≡ (1, 0, 0)": [79, 91, 124, 124, 129, 130, 130, 136, 147, 154, 154, 163, 170, 208, 211, 211, 214, 221, 224, 224, 238, 238, 274, 289, 308, 308, 315], "q = (1/2, 0, 1/2)": [94, 103, 109, 118, 153, 155, 162, 165, 172, 173, 181, 184, 186, 190, 199, 204, 214, 230, 231, 252, 255, 256, 259, 282, 288, 290, 297]}, "dispersion_cm-1": {"(ζ, 0, 0)": {"ζ = 0": [0, 0, 0, 119, 135, 135, 139, 150, 157, 162, 162, 195, 198, 204, 207, 207, 225, 225, 228, 231, 240, 250, 250, 293, 301, 301, 323], "ζ = 1/2*": [55, 60, 90, 113, 124, 128, 130, 152, 158, 160, 166, 180, 186, 188, 207, 219, 223, 224, 228, 232, 234, 245, 264, 282, 307, 308, 319], "ζ = 1": [79, 91, 124, 124, 129, 130, 130, 136, 147, 154, 154, 163, 170, 208, 211, 211, 214, 221, 224, 224, 238, 238, 274, 289, 308, 308, 315]}, "(ζ, ζ, 0)": {"ζ = 0": [0, 0, 0, 119, 135, 135, 139, 150, 157, 162, 162, 195, 198, 204, 207, 207, 225, 225, 228, 231, 240, 250, 250, 293, 301, 301, 323], "ζ = 1/4*": [32, 39, 73, 112, 126, 132, 139, 154, 155, 156, 173, 181, 190, 205, 207, 211, 224, 225, 229, 229, 237, 253, 255, 286, 300, 308, 320], "ζ = 1/2": [54, 64, 90, 112, 113, 146, 148, 149, 150, 156, 157, 171, 181, 204, 207, 212, 221, 227, 227, 229, 236, 257, 257, 286, 301, 308, 319]}, "(0, 0, ζ)": {"ζ = 0": [0, 0, 0, 119, 135, 135, 139, 150, 157, 162, 162, 195, 198, 204, 207, 207, 225, 225, 228, 231, 240, 250, 250, 293, 301, 301, 323], "ζ = 1/2*": [96, 109, 109, 110, 149, 162, 162, 162, 169, 174, 180, 180, 190, 193, 198, 198, 222, 231, 231, 254, 254, 256, 257, 275, 292, 292, 296], "ζ = 1": [79, 91, 124, 124, 129, 130, 130, 136, 147, 154, 154, 163, 170, 208, 211, 211, 214, 221, 224, 224, 238, 238, 274, 289, 308, 308, 315]}}, "density_of_states": {"bin_width_cm-1": 20, "percent_of_modes": [0, 0, 1, 1, 3, 6, 8, 11, 10, 12, 9, 13, 10, 1, 10, 4, 0]}, "mean_frequency_cm-1": 197, "mean_frequency_by_element_cm-1": {"Mo": 192, "As": 203}, "debye_temperature_of_the_mean_frequency_K": 378, "widest_gap_cm-1": 0, "zero_point_energy_meV_per_atom": 36.7, "vibrational_free_energy_meV_per_atom": {"50 K": 36, "100 K": 34, "200 K": 20, "298 K": -5, "600 K": -124, "1000 K": -340}, "vibrational_entropy_J_per_K_mol_atoms": {"50 K": 1.6, "100 K": 7.6, "200 K": 19.8, "298 K": 28.7, "600 K": 45.4, "1000 K": 57.9}, "isochoric_heat_capacity_J_per_K_mol_atoms": {"50 K": 4.4, "100 K": 13.5, "200 K": 20.9, "298 K": 23.0, "600 K": 24.4, "1000 K": 24.8}, "isochoric_specific_heat_at_298_K_J_per_g_K": 0.266, "mean_on_site_force_constant_N_per_m": {"Mo": 228, "As": 202}, "rms_displacement_along_one_axis_at_298_K_Å": {"Mo": 0.059, "As": 0.064}, "rms_displacement_along_one_axis_at_0_K_Å": {"Mo": 0.032, "As": 0.036}, "rms_displacement_by_axis_at_298_K_Å": {"Mo": {"c": 0.064, "perpendicular to c": 0.056}, "As": {"c": 0.062, "perpendicular to c": 0.064}}}, "ground_state": {"method": "r²SCAN", "program": "dft", "energy_above_hull_meV_per_atom": 0, "magnetic_order": "none"}, "notes_on_the_results": {"notes": ["The zone's boundary is listed only where a wave doubles the cell. The softest mode there has 65% of its kinetic energy on Mo and 35% on As, and moves the atoms mostly perpendicular to c. Mo moves furthest.", "The spectrum has no gap wider than 6 cm⁻¹.", "The remaining notes are on the crystal's structure and ground state.", "Learned potentials relaxed some other structures of this formula and put them higher, and DFT didn't calculate them, so one may still be lower."]}, "run_times": {"this_property": ["r²SCAN single point (9 atoms, 648 k-points): 26 s on 4 vCPUs (AMD EPYC).", "r²SCAN single point, 73 runs: from 28 s (9 atoms, 648 k-points) to 4.4 min (54 atoms, 108 k-points) on 16 vCPUs, summing to 2.5 h.", "phonopy, phonon spectrum and thermal properties from given force constants (9 atoms): 2 s on 4 vCPUs (AMD EPYC).", "phonopy, phonon density of states from given force constants (9 atoms): 2 s on 4 vCPUs (AMD EPYC).", "phonopy, phonon dispersion from given force constants (9 atoms): 2 s on 4 vCPUs (AMD EPYC).", "Together these used 40 vCPU-hours."]}}